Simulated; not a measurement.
{"formula": "Ba2Pd3Bi5", "space_group": "Ibam", "property": "plasma frequency and Fermi velocity", "method": {"name": "r²SCAN+rVV10", "program": "The DFT code and BoltzTraP2 26.3.1", "known_error": "In our tests on 28 metals, its plasma frequencies missed the measured ones by 13% in the median and were mostly too high, most of all in the magnets Fe and FeSn, at 1.7 and 2.6 times the measured."}, "notes": ["BoltzTraP2 interpolated the bands from 1106 irreducible k-points. The sums over the Fermi surface are at 300 K, without spin–orbit coupling. The plasma frequency is Drude's, unscreened. All electrons are taken to have one mean free path λ, which isn't calculated. Correlations that make electrons heavier are left out."], "structure": {"cell": {"a": 11.138, "b": 14.115, "c": 7.151}, "sites": [["Ba", "8j", 0.2465, 0.3671, 0], ["Pd", "4a", 0, 0, 0.25], ["Pd", "8j", 0.1101, 0.6281, 0], ["Bi", "4b", 0.5, 0, 0.25], ["Bi", "8g", 0, 0.2475, 0.25], ["Bi", "8j", 0.1467, 0.0982, 0]], "relaxed_in": "r²SCAN+rVV10", "starting_structure": "a calculated one from the Alexandria database"}, "values": {"plasma_frequency_eV": 3.3, "rms_fermi_velocity_1e5_m_per_s": 5.38, "resistivity_times_mean_free_path_1e-16_ohm_m2": 25.9, "lowest_plasma_frequency_eV": 2.14, "highest_plasma_frequency_eV": 4.05, "resistivity_times_mean_free_path_along_best_axis_1e-16_ohm_m2": 17.5, "resistivity_times_mean_free_path_along_worst_axis_1e-16_ohm_m2": 55.0}, "ground_state": {"method": "r²SCAN+rVV10", "program": "dft", "energy_above_hull_meV_per_atom": 49, "magnetic_order": "none"}, "notes_on_the_results": {"notes": ["The plasma frequency is 4.05 eV along c, 3.41 along b and 2.14 along a, with a root mean square of 3.30. On their own k-mesh, these sums have 0.40 states per eV and atom at the Fermi level.", "The resistivity times λ is 17.5 × 10⁻¹⁶ Ω m² along c, 24.8 along b and 55.0 along a, with a harmonic mean of 25.9."]}, "run_times": {"this_property": ["r²SCAN+rVV10 single point with band energies, 10 runs (20 atoms, 96 k-points): from 22 s (bands at 34 k-points) to 4.0 min (bands at 320 k-points) on 16 vCPUs, summing to 21 min.", "BoltzTraP2, band interpolation and Boltzmann transport, 5 runs (20 atoms, 8 bands): from 3 s (34 irreducible k-points) to 10 s (1,106 irreducible k-points) on 4 vCPUs (AMD EPYC), summing to 26 s.", "Together these used 5.6 vCPU-hours."]}}